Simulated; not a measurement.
{"formula": "Ag2HgSiSe2S2", "space_group": "Fmm2", "property": "band gap under pressure", "method": {"name": "r²SCAN, from cells of slightly less and more volume with the shape and atoms relaxed, at 0 K", "program": "dft", "known_error": "In our tests of r²SCAN on nine mostly stiff crystals without moments, the gap's dE/d ln V was on average 1.0 eV from the measured one and its dE/dP 7 meV per GPa, though a soft crystal's error per GPa can be many times that."}, "notes": ["The slopes leave out spin–orbit coupling, which can change them.", "The remaining notes are on the crystal's structure and ground state.", "r²SCAN puts Cu's and Ag's filled d levels too high, so such a compound's gap is typically 0.6 to 1.1 eV too narrow, and can close."], "values": {"gap_slope_with_pressure_meV_per_GPa": 28.2, "gap_slope_with_log_volume_eV": -1.56, "least_direct_gap_slope_with_log_volume_eV": -1.99, "hydrostatic_bulk_modulus_GPa": 55.3}, "structure": {"cell": {"a": 8.013, "b": 8.198, "c": 11.757}, "sites": [["Ag", "8b", 0.25, 0.25, 0], ["Hg", "4a", 0, 0, 0.2456], ["Si", "4a", 0, 0, 0.7285], ["Se", "8c", 0, 0.2166, 0.8525], ["S", "8d", 0.2166, 0, 0.6229]], "relaxed_in": "r²SCAN", "starting_structure": "a calculated one from the Open Quantum Materials Database"}, "ground_state": {"method": "r²SCAN", "program": "dft", "energy_above_hull_meV_per_atom": 41, "band_gap_eV": 0.44, "band_gap_with_spin_orbit_eV": 0.45, "magnetic_order": "none"}, "notes_on_the_results": {"notes": ["With 2% less and more volume (steps of 0.02 in ln V), and the shape and atoms relaxed, the pressure changes by +1.17 and −1.04 GPa, which is a bulk modulus of 55.3 GPa. Each 1% of volume changes a by 0.49%, b by 0.24% and c by 0.28%.", "The r²SCAN gap changes by +32 meV when squeezed and by −30 meV when stretched, so dE/d ln V is −1.56 eV and dE/dP is 28.2 meV per GPa.", "The least direct gap changes by +38 meV when squeezed and by −41 meV when stretched, so its dE/d ln V is −1.99 eV and its dE/dP is 36.0 meV per GPa."]}, "run_times": {"this_property": ["r²SCAN relaxation in a fixed cell, 8 runs (8 atoms, 200 k-points): from 10 s (1 step) to 28 s (7 steps) on 16 vCPUs (AMD EPYC), summing to 2.4 min.", "r²SCAN single point with band energies, 3 runs (8 atoms, 128 k-points, bands at 34 k-points): 20 to 21 s each on 4 vCPUs (AMD EPYC), summing to 61 s.", "Together these used 42 vCPU-minutes."]}}